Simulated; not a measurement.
{"formula": "Li6NBr3", "space_group": "P2_1/c", "property": "band gap under pressure", "method": {"name": "r²SCAN, from cells of slightly less and more volume with the shape and atoms relaxed, at 0 K", "program": "dft", "known_error": "In our tests of r²SCAN on nine mostly stiff crystals without moments, the gap's dE/d ln V was on average 1.0 eV from the measured one and its dE/dP 7 meV per GPa, though a soft crystal's error per GPa can be many times that."}, "notes": ["The remaining notes are on the crystal's structure and ground state.", "A real form can lie above another if it is made at high pressure or temperature. DFT can also misrank two forms, as r²SCAN puts rutile above anatase, and hcp Co above bcc.", "The gap in r²SCAN is typically 20 to 30% too narrow, by our tests."], "structure": {"cell": {"a": 6.197, "b": 6.34, "c": 10.933, "beta": 124.35}, "sites": [["Li", "4e", 0.0793, 0.2359, 0.9207], ["Li", "4e", 0.2308, 0.6611, 0.4727], ["Li", "4e", 0.2909, 0.0768, 0.1953], ["N", "2a", 0, 0, 0], ["Br", "2d", 0.5, 0, 0.5], ["Br", "4e", 0.256, 0.0192, 0.7607]], "relaxed_in": "r²SCAN", "starting_structure": "a calculated one from the Materials Project"}, "values": {"gap_slope_with_pressure_meV_per_GPa": 101, "gap_slope_with_log_volume_eV": -2.52, "least_direct_gap_slope_with_log_volume_eV": -2.52, "hydrostatic_bulk_modulus_GPa": 25.1}, "ground_state": {"method": "r²SCAN", "program": "dft", "energy_above_hull_meV_per_atom": 17, "band_gap_eV": 2.89, "magnetic_order": "none"}, "notes_on_the_results": {"notes": ["With 2% less and more volume (steps of 0.02 in ln V), and the shape and atoms relaxed, the pressure changes by +0.53 and −0.48 GPa, which is a bulk modulus of 25.1 GPa. Each 1% of volume changes a by 0.20%, b by 0.20% and c by 0.46%, and the angles too.", "The r²SCAN gap changes by +52 meV when squeezed and by −49 meV when stretched, so dE/d ln V is −2.52 eV and dE/dP is 100.7 meV per GPa.", "The gap stays direct, so the least direct gap has nearly the same slope.", "The remaining notes are on the crystal's structure and ground state.", "Another structure of this formula, one from the Materials Project in space group Ibca, lies 9 meV per atom below the crystal."]}, "run_times": {"this_property": ["r²SCAN relaxation in a fixed cell, 9 runs (20 atoms, 96 k-points): from 6 s (2 steps) to 28 s (4 steps) on 16 vCPUs, summing to 2.1 min.", "r²SCAN single point with band energies, 3 runs (20 atoms, bands at 49 k-points): from 4 s to 16 s (both of those: 24 k-points) on 16 vCPUs, summing to 25 s.", "Together these used 40 vCPU-minutes."]}}